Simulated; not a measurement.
{"property": "adsorption energy", "adsorbate": "InMe3", "adsorbate_name": "trimethylindium", "adsorbate_formula": "C3H9In", "surface": "bare monoclinic HfO₂(001)", "series": ["Adsorption of the compounds MMe3 on bare monoclinic HfO₂(001), changing the central atom M", "Adsorption of InMe3 on bare HfO₂, changing its form and face", "Adsorption of InMe3 on monoclinic HfO₂(001), changing how the surface is ended"], "definition": "The energy of the slab with one adsorbate, less those of the relaxed clean slab and the free adsorbate, so that a negative one means binding. It has no zero-point, thermal or spin–orbit term.", "method": "Plane-wave PAW DFT, with a dipole correction and Gaussian smearing of 0.01 eV, extrapolated to none. r²SCAN+rVV10 relaxed the slabs at a cutoff of 570 eV with the Γ point. rev-vdW-DF2, RPBE-D3, HSE06-D3 and ωB97M-V are self-consistent single points on those structures, at 510 eV (570 for ωB97M-V). D3 is the dftd3 library's, with zero damping for RPBE and Becke–Johnson damping for HSE06. The free adsorbate is in a box, at Γ, relaxed from a conformer that the learned potential OrbMol chose. The DFT code's cutoffs are the middle of a smooth edge, and its single points have its search for lower electronic states. The slab's runs have no spin, and that with the adsorbate was tested for a magnetic state.", "slab": "The slab was cut from the bulk crystal, with 4 trilayers, of which the lowest is held. Its back is bare and relaxed. Its cell has 64 O and 32 Hf, and one adsorbate on one side, which is 0.95 per nm².", "search": "The learned potential PET-MAD with D3 and another learned potential proposed poses from 240 starts and 48 further moves. DFT took a few steps in 10 trials, and went on to relax 4. The search was for the whole molecule, and didn't look for its reactions, whose products may lie much lower. Starts were put in contact, so a barrier may lie between the gas and a structure here.", "known_errors": "Against 25 measured energies of small molecules on bare MgO, TiO₂ and ZnO, r²SCAN+rVV10 passed our check. It missed them by 0.12 eV on average (20% of their mean), always binding too strongly, and changes between like cases by 0.08 eV (23%). The other methods' errors in the energies were 9% in rev-vdW-DF2, 17% in RPBE-D3, 24% in HSE06-D3 and 19% in ωB97M-V. None of those adsorbates had In, so this case counts as unchecked. In 76 adsorptions of molecules on silicon and, less often, its oxide and nitride, mostly weak ones, the mean differences from our values corrected to CCSD(T) were 8% (0.05 eV) for r²SCAN+rVV10, 10% for rev-vdW-DF2, 12% for ωB97M-V, 15% for RPBE-D3 and 17% for HSE06-D3. In 70 random cases, two searches that were at least as thorough as this one differed by over 0.05 eV in five (by up to 1.2 eV, or about 50%), and in a sixth only one of them found a minimum with the molecule whole. So a lower structure is missed in a few per cent or more. In 25 cases, 1.3 to 2 times the area moved the energy by 0.02 eV on average (1%), and 0.19 at most. In 27 cases on nine crystalline faces, a slab half as thick again moved it by 0.01 eV on average (1%) and 0.08 at most, but on rutile TiO₂(110) the thickness moved it by up to 0.3 eV (12%).", "notes": ["The energies here count from a higher, metastable form."], "adsorption_energy_eV": {"r²SCAN+rVV10": -1.69, "rev-vdW-DF2": -1.3, "RPBE-D3": -1.18, "HSE06-D3": -1.74, "ωB97M-V": -1.69}, "agreement": "The 5 functionals agree on the sign. They span 0.56 eV, or 33% of r²SCAN+rVV10's value.", "log10_of_the_desorption_rate_per_s": {"about": "Only an estimate, which takes the binding energy for the barrier. Its prefactor of 1e16 per second is assumed, and could be off by two or three powers of ten. Each 0.1 eV of error in the energy is about another, and r²SCAN+rVV10 mostly binds too strongly, so the true rate is probably higher, and may lie outside the range. A reaction may come first.", "150 °C": {"r²SCAN+rVV10": -4, "range_over_the_functionals": [-5, 2]}, "300 °C": {"r²SCAN+rVV10": 1, "range_over_the_functionals": [1, 6]}}, "in_r²SCAN+rVV10": {"geometry": {"about": "A bond here is a distance within 0.4 Å of the sum of two covalent radii, or 0.3 Å with H.", "binding": "1 of its C is bonded to 1 Hf of the surface; its In is bonded to 1 O of the surface.", "bonds_to_the_surface": {"adsorbate C (which had bonds to 3 H and 1 In) to surface Hf (which had bonds to 5 O)": {"ang": [2.38], "bond_index_ICOBI": [0.54]}, "adsorbate In (which had bonds to 3 C) to surface O (which had bonds to 2 Hf)": {"ang": [2.14], "bond_index_ICOBI": [0.45]}}, "height_of_its_lowest_C_over_the_outermost_O_ang": 1.57, "its_most_changed_bonds_free_and_adsorbed_ang": {"In–C": [[2.169, 2.476], [2.169, 2.145], [2.169, 2.146]], "C–H": [[1.09, 1.104], [1.089, 1.101], [1.091, 1.089], [1.089, 1.091]]}, "angles_free_and_adsorbed_deg": {"at its bonded In": [[119.3, 120.0, 120.7], [98.4, 106.4, 145.6]]}, "largest_move_in_the_slab_but_for_H_ang": {"O": 0.3}, "shortest_distance_to_its_periodic_images_ang": 4.88}, "parts_of_the_energy_eV": {"straining_the_slab": 0.74, "straining_the_adsorbate": 1.4, "between_its_periodic_images_without_the_slab": 0.0, "joining_the_two_in_those_shapes": -3.83}, "rVV10's_term_within_the_whole_eV": -0.46, "bader_charges_e": {"net_on_the_adsorbate's_atoms": 0.08, "at_its_closest_bonds_before_and_after": {"adsorbate C (which had bonds to 3 H and 1 In)": [-0.38, -0.62], "surface Hf (which had bonds to 5 O)": [2.65, 2.64], "adsorbate In (which had bonds to 3 C)": [1.23, 1.38], "surface O (which had bonds to 2 Hf)": [-1.3, -1.36]}}, "dipole_of_the_free_adsorbate_debye": 0.01, "shift_of_the_vacuum_level_on_adsorption_eV": -0.66, "structure": {"about": "In Å, from the slab's nearest atom, with z along the outward normal.", "cell_ang": [[10.179, 0.0, 0.0], [0.0, 10.368, 0.0], [0.0, 0.0, 31.0]], "adsorbate": ["In -0.04 -0.34 2.11", "C -2.14 -0.57 2.49", "H -2.68 0.21 1.95", "H -2.40 -0.49 3.55", "H -2.43 -1.54 2.11", "C 0.79 -2.57 1.44", "H -0.07 -2.73 2.10", "H 1.70 -2.63 2.05", "H 0.80 -3.54 0.90", "C 1.81 0.48 2.83", "H 2.64 0.05 2.25", "H 1.82 1.56 2.68", "H 1.97 0.27 3.88"], "nearest_atoms_of_the_slab": ["O 0.00 0.00 0.00", "O -0.08 -5.42 0.02", "Hf 1.29 -1.61 -0.69", "O -2.40 -2.71 -0.25", "O 2.98 -2.71 -0.35", "Hf -1.20 -4.07 -1.08", "O 0.43 -2.99 -1.90", "O -2.36 2.45 -0.25", "O 2.66 2.46 -0.23", "O -5.16 -0.16 0.03", "Hf -3.95 -1.45 -0.87", "O 2.44 -5.36 -1.63", "Hf -1.22 1.11 -1.18", "O -2.69 -0.17 -1.64", "Hf 1.17 -6.65 -0.90", "Hf 3.84 1.09 -1.07", "O 2.39 -0.18 -1.57", "Hf 4.01 -4.19 -1.16"]}}, "orbital_levels_from_the_vacuum_eV": {"about": "A thin slab's edges differ from a thick crystal's, and may be those of either face. An empty level within 1.2 eV of the vacuum is left out.", "r²SCAN+rVV10": {"clean_slab_over_the_whole_zone": {"highest_filled": -7.39, "lowest_empty": -3.16}, "free_adsorbate": {"highest_filled": -6.04, "lowest_empty": -1.29}, "with_the_adsorbate_on_the_mesh": {"highest_filled": -6.42, "lowest_empty": -2.48, "shares_of_those_on_the_adsorbate": [0.82, 0.0]}}, "HSE06": {"clean_slab_over_the_whole_zone": {"highest_filled": -8.09, "lowest_empty": -2.76}, "free_adsorbate": {"highest_filled": -6.61, "lowest_empty": -1.21}, "with_the_adsorbate_on_the_mesh": {"highest_filled": -6.95, "lowest_empty": -2.1, "shares_of_those_on_the_adsorbate": [0.85, 0.0]}}}, "runs_below": "They are those on the slab with its adsorbate, and any that ran out of memory. The references' had like inputs, and are left out with their warnings. The first steps were stopped after six on purpose, which the DFT code can call a failure.", "run_times": ["relaxations with a learned potential, and not DFT (109 atoms): 82 s on one shared H100.", "search for poses with the learned potential PET-MAD-S 1.6.0 and D3 (109 atoms): 686 s on 16 vCPUs (AMD EPYC).", "r²SCAN+rVV10 first steps from several poses in the DFT code, 3 runs (109 atoms): 217 to 437 s each on 8 vCPUs (AMD EPYC).", "r²SCAN+rVV10 relaxation, 4 runs (109 atoms): 194 to 282 s each on 8 vCPUs (AMD EPYC).", "r²SCAN+rVV10 single point, 2 runs (109 atoms): 234 to 242 s each on 8 vCPUs (AMD EPYC).", "rev-vdW-DF2 and RPBE single points (109 atoms): 45 s on 8 vCPUs (AMD EPYC).", "HSE06 single point (109 atoms): 16 s on one H200.", "ωB97M-V single point (109 atoms): 29 s on one H200."]}